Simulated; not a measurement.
{"formula": "Sr2YbAsCl3", "space_group": "P4/mmm", "property": "band gap", "method": {"name": "HSE06, without phonons or spin–orbit coupling, but for the values that name the coupling", "program": "dft", "known_error": "In our tests on two compounds of divalent ytterbium, HSE06's gap without spin–orbit coupling was 0.3 and 0.85 eV narrower than the measured one."}, "notes": ["The change that spin–orbit coupling makes to the gap is from HSE06 made self-consistent with it.", "HSE06 puts ytterbium's filled 4f levels too high, so a gap that starts from them is too narrow, and far too narrow with the coupling.", "The remaining notes are on the crystal's structure and ground state.", "r²SCAN binds trivalent Yb too weakly, by about 0.6 eV for each Yb atom beyond its usual error, and divalent YbCl₂ by 0.4, in our tests against measurement.", "r²SCAN puts ytterbium's filled 4f states too high, so the real gap may be much wider than r²SCAN's."], "structure": {"cell": {"a": 5.981, "c": 5.833}, "sites": [["Sr", "2e", 0, 0.5, 0.5], ["Yb", "1a", 0, 0, 0], ["As", "1b", 0, 0, 0.5], ["Cl", "1d", 0.5, 0.5, 0.5], ["Cl", "2f", 0, 0.5, 0]], "relaxed_in": "r²SCAN+rVV10", "starting_structure": "a calculated one from the Open Quantum Materials Database"}, "values": {"band_gap_eV": 2.06, "gap_type": "direct", "valence_top_at": "Γ", "conduction_bottom_at": "Γ", "least_direct_gap_eV": 2.06, "band_gap_with_spin_orbit_eV": 1.68, "least_direct_gap_with_spin_orbit_eV": 1.68}, "ground_state": {"method": "r²SCAN+rVV10", "program": "dft", "energy_above_hull_meV_per_atom": 83, "band_gap_eV": 0.35, "band_gap_with_spin_orbit_eV": 0.0, "magnetic_order": "none"}, "notes_on_the_results": {"notes": ["The remaining notes are on the crystal's structure and ground state.", "Spin–orbit coupling takes the ground state's density of states at the Fermi level from 0.00 to 1.53 per eV per atom."]}, "run_times": {"this_property": ["HSE06 single point with band energies, 2 runs (7 atoms): 28 s (54 k-points, bands at 4 k-points) and 53 s (5×5×5 k-mesh, bands at 5 k-points) on 16 vCPUs (AMD EPYC).", "HSE06+SOC single point (7 atoms, 54 k-points): 3.5 min on 16 vCPUs (Intel Xeon).", "Together these used 77 vCPU-minutes."]}}